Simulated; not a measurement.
{"formula": "C4H10CoKN2O7", "space_group": "P2/c", "property": "spin–orbit splittings at the band edges", "method": {"name": "r²SCAN with spin–orbit coupling", "program": "dft", "known_error": "In our tests on 11 semiconductors with no atom heavier than tellurium, r²SCAN's split-off energies were typically 5% under the measured ones (in Carrier and Wei, arXiv:cond-mat/0403409), while its gaps are usually too narrow, and its spin splittings have had only one test against measurement (Sakano et al., arXiv:1205.3005)."}, "notes": ["The bands, and so the gap, were made self-consistent with spin–orbit coupling, with no atom moved.", "The crystal has an inversion, which with time reversal keeps every level twofold, so no band's spins are split.", "Coordinates of k are in the reciprocal axes of the conventional cell.", "The remaining notes are on the crystal's structure and ground state.", "In a compound of low-spin Fe, Co or Ni without moments, the gap in r²SCAN+U+rVV10 can be too wide as well as too narrow."], "caution": "The crystal's structure or ground state is in some doubt; see the notes after the results.", "structure": {"cell": {"a": 8.133, "b": 7.329, "c": 9.657, "beta": 124.13}, "sites": [["K", "2e", 0, 0.1784, 0.25], ["Co", "2f", 0.5, 0.0081, 0.25], ["C", "4g", 0.2052, 0.1524, 0.6248], ["C", "4g", 0.4809, 0.3757, 0.1638], ["O", "2e", 0, 0.5296, 0.25], ["O", "4g", 0.0426, 0.2332, 0.5528], ["O", "4g", 0.2666, 0.0348, 0.7472], ["O", "4g", 0.3328, 0.1707, 0.5844], ["N", "4g", 0.3814, 0.2005, 0.0835], ["H", "4g", 0.0157, 0.3893, 0.6782], ["H", "4g", 0.2326, 0.2085, 0.035], ["H", "4g", 0.3915, 0.1696, -0.0146], ["H", "4g", 0.3905, 0.4925, 0.0898], ["H", "4g", 0.3786, 0.3809, 0.3266]], "relaxed_in": "r²SCAN+U+rVV10 (U = 2.3 eV on Co)", "starting_structure": "a measured one from the Crystallography Open Database"}, "values": {"r²SCAN_gap_without_the_coupling_eV": 3.02, "r²SCAN_gap_with_the_coupling_eV": 3.0, "valence_top_at": "zone-boundary point k = (0, 0.5, 0)", "conduction_bottom_at": "zone-boundary point k = (0, 0.5, 0)", "valence_spin_splitting_meV": 0, "valence_spin_splitting_coefficient_α_eV_Å": 0, "conduction_spin_splitting_meV": 0, "conduction_spin_splitting_coefficient_α_eV_Å": 0}, "ground_state": {"method": "r²SCAN+U+rVV10", "program": "dft", "energy_above_hull_meV_per_atom": 80, "magnetic_order": "none"}, "notes_on_the_results": {"notes": ["Without the coupling, neither edge is a threefold level that lies clear of the other bands, so no split-off energy is given.", "The remaining notes are on the crystal's structure and ground state.", "The lowest calculated mixture of competing phases rests on the fitted energy of Co, with which that metal's compounds are usually off by 0.1 eV for each of its atoms, and seldom by over 0.3. Alloys and other metal-rich compounds of Co are left out in r²SCAN+U+rVV10, and one of them might lower the mixture."]}, "run_times": {"this_property": ["r²SCAN single point, 2 runs (50 atoms): 13 s (24 k-points) and 27 s (90 k-points) on 16 vCPUs (Intel Xeon).", "r²SCAN single point with band energies, 3 runs (50 atoms, 24 k-points): from 12 s (bands at 17 k-points) to 39 s (bands at 77 k-points) on 16 vCPUs (Intel Xeon), summing to 64 s.", "r²SCAN+SOC single point with band energies (50 atoms, 24 k-points, with a search for the band edges over many further k-points): 33 s on 16 vCPUs (Intel Xeon).", "Together these used 37 vCPU-minutes."]}}